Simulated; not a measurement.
{"formula": "Ba7SrTi8O24", "space_group": "I4mm", "property": "quasiparticle band gap", "method": {"name": "G₀W₀ from r²SCAN with the DFT code's correction for the incomplete basis, without phonons or spin–orbit coupling, but for the values that name the coupling", "program": "The DFT code, with the basis correction from", "known_error": "In our tests on 28 compounds of Ti, V or Cr, G₀W₀ from r²SCAN with the basis correction and the self-energy's diagonal alone missed 9 measured band gaps by 0.3 eV on average (by 6% in the median) and by 0.9 at worst, and was too wide in 7 and too narrow in 2. It lay from 0.27 eV below to 2.61 eV above the 19 measured optical gaps, which excitons can lower, and differed from them by 32% in the median. Spin–orbit coupling was included in 24 of those tests."}, "notes": ["Whether the gap is direct is left open, since the calculated cell is nearly 8 copies of a smaller one, whose bands it folds together.", "For the gap with spin–orbit coupling, each band edge is moved as the coupling moves it in r²SCAN.", "Excitons absorb light below this gap: by some tens of meV in a covalent semiconductor, by up to several tenths of an eV in an oxide, and by 1 to 4 eV where molecular ions or separate groups, such as NO₂⁻ or VO₄³⁻, hold them."], "structure": {"cell": {"a": 7.928, "c": 16.353}, "sites": [["Ba", "2a", 0, 0, 0], ["Ba", "2a", 0, 0, 0.2486], ["Ba", "2a", 0, 0, 0.4981], ["Ba", "4b", 0, 0.5, 0.2488], ["Ba", "4b", 0, 0.5, 0.499], ["Sr", "2a", 0, 0, 0.7528], ["Ti", "8c", 0.2482, 0.2482, 0.6292], ["Ti", "8c", 0.2489, 0.2489, 0.8774], ["O", "8c", 0.2455, 0.2455, 0.7406], ["O", "8c", 0.2494, 0.2494, 0.9894], ["O", "8d", 0.2466, 0, 0.8671], ["O", "8d", 0.2481, 0, 0.6189], ["O", "8d", 0.251, 0, 0.1201], ["O", "8d", 0.2511, 0, 0.3679]], "relaxed_in": "r²SCAN", "starting_structure": "an ordered model of a disordered alloy, made by putting other elements into a structure from the Materials Project or the Crystallography Open Database and relaxing it with the learned potential PET-OMat"}, "values": {"band_gap_eV": 3.35, "gap_type": null, "least_direct_gap_eV": null, "numerical_error_eV": 0.25, "quasiparticle_weight_at_valence_top": 0.73, "quasiparticle_weight_at_conduction_bottom": 0.75, "gap_between_the_same_states_in_r²SCAN_eV": 2.24, "gap_between_the_same_states_with_bare_exchange_eV": 14.4, "band_gap_with_spin_orbit_eV": 3.35}, "ground_state": {"method": "r²SCAN", "program": "dft", "energy_above_hull_meV_per_atom": 4, "band_gap_eV": 2.24, "magnetic_order": "none"}, "notes_on_the_results": {"notes": ["On 16 k-points, with the screening and the empty bands cut off at 100 eV, G₀W₀'s gap is an unconverged 3.39 eV between the final edge states. Extrapolating the mesh, from 8 and 16 points, changes that by −0.01 eV. The DFT code's own correction for the incomplete basis, taken from two further runs on that finer mesh, one without it and one with it and with the program's own choice of bands and screening cutoff, changes it by −0.03 eV. The numerical error is about ±0.25 eV, mostly from the basis. The basis's share of that error isn't measured for this crystal, but is taken as 40% of the correction, and at least 0.25 eV.", "The compact d levels of Ti converge very slowly with the basis in GW, so where they form a band edge, the gap rests on the DFT code's correction for that basis, and may be off by a few tenths of an eV. Its accuracy isn't established for Ti, where the error may be larger.", "Spin–orbit coupling changes r²SCAN's gap by under 0.02 eV.", "As is usual, this G₀W₀ takes only the self-energy's diagonal, and linearises the quasiparticle equation. The weights Z are from the runs without the basis correction.", "The DFT code gives the quasiparticle levels and their correction for the basis, and our own scripts extrapolate them in k-points and interpolate them onto a denser mesh of k-points."]}, "run_times": {"this_property": ["G₀W₀@r²SCAN quasiparticle energies with their ground state, 2 runs (40 atoms, 1,327 bands, 100 eV screening cutoff): 55 s (2×2×2 k-mesh) and 2.8 min (16 k-points) on 16 vCPUs (AMD EPYC).", "r²SCAN single point with band energies (40 atoms, 16 k-points, bands at 2 k-points): 26 s on 4 vCPUs (AMD EPYC).", "G₀W₀@r²SCAN quasiparticle energies without the basis correction, with their ground state (40 atoms, 16 k-points, 1,327 bands, 100 eV screening cutoff): 13 min on 4 vCPUs (Intel Xeon).", "G₀W₀@r²SCAN quasiparticle energies with the basis correction, with their ground state (40 atoms, 16 k-points, 891 bands, 100 eV screening cutoff): 14 min on 4 vCPUs (Intel Xeon).", "r²SCAN+SOC single point with band energies (40 atoms, 16 k-points, with a search for the band edges over many further k-points): 1.8 min on 16 vCPUs (AMD EPYC).", "Together these used 3.3 vCPU-hours."]}}